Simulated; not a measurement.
{"formula": "Sr2AlSi2", "space_group": "C2/m", "property": "electric field gradients and quadrupole couplings", "method": {"name": "r²SCAN", "program": "dft", "known_error": "In our tests on 74 crystals, 83 quadrupole couplings of various elements lay typically 10% from the measured ones, and within 25% four times in five, though small ones can be far off."}, "notes": ["The gradients are for atoms at rest. Vzz is the tensor's principal value of largest size. A coupling is the size of eQVzz/h, for the isotope's tabulated quadrupole moment Q (Stone, IAEA, INDC(NDS)-0833, 2021). A site's number counts its element's sites in the structure's order."], "caution": "Some of these results are doubtful; see the notes after them.", "structure": {"cell": {"a": 11.838, "b": 4.469, "c": 10.885, "beta": 114.43}, "sites": [["Sr", "4i", 0.111, 0, 0.4109], ["Sr", "4i", 0.2809, 0, 0.8459], ["Al", "4i", 0.4472, 0, 0.1868], ["Si", "4i", 0.0362, 0, 0.915], ["Si", "4i", 0.4021, 0, 0.3909]], "relaxed_in": "r²SCAN", "starting_structure": "a calculated one from the Alexandria database"}, "values": {"sites": {"Sr1": {"Vzz_1e21_V_per_m2": -3.11, "asymmetry": 0.92, "isotope": "87Sr", "quadrupole_coupling_size_MHz": 22.9, "highest_NQR_line_MHz": 3.55}, "Sr2": {"Vzz_1e21_V_per_m2": 0.93, "asymmetry": 0.83, "isotope": "87Sr", "quadrupole_coupling_size_MHz": 6.85, "highest_NQR_line_MHz": 1.07}, "Al": {"Vzz_1e21_V_per_m2": 0.79, "asymmetry": 0.4, "Vzz_axis": "along b", "isotope": "27Al", "quadrupole_coupling_size_MHz": 2.79, "highest_NQR_line_MHz": 0.813}, "Si1": {"Vzz_1e21_V_per_m2": -0.76, "asymmetry": 0.73}, "Si2": {"Vzz_1e21_V_per_m2": 3.57, "asymmetry": 0.61}}}, "ground_state": {"method": "r²SCAN", "program": "dft", "energy_above_hull_meV_per_atom": 75, "magnetic_order": "none"}, "notes_on_the_results": {"notes": ["By Löwdin's projections, Al's p orbital along the axis of Vzz holds 0.68 electrons, and the two across it 0.80 each on average. These counts move charge from anions to cations, so they compare only between sites with like neighbours, and to about 0.03 electron. In our tests an imbalance of under 0.2 electron followed the gradient poorly.", "At Sr1, Sr2, Si1 and Si2, a coarser mesh of k-points may change the gradient by up to a quarter, or by 0.04 × 10²¹ V/m² where it is small.", "Where the asymmetry is near 1, Vzz's sign and axis say little."]}, "run_times": {"this_property": ["r²SCAN single point with electric field gradients, 2 runs (10 atoms): 13 s (800 k-points) and 17 s (1,512 k-points) on 16 vCPUs (AMD EPYC).", "r²SCAN single point (10 atoms, 400 k-points): 15 s on 16 vCPUs (AMD EPYC).", "Together these used 12 vCPU-minutes."]}}